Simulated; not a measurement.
{"formula": "KYW2O8", "space_group": "C2/c", "property": "lattice thermal conductivity", "of": {"temperature_K": 300}, "method": {"name": "the phonons' Boltzmann equation with three-phonon, four-phonon and isotope scattering, and wave-like tunnelling between branches, on forces from r²SCAN", "program": "The DFT code, phono3py 4.13 and FourPhonon 1.3, with our own scripts for the force constants", "known_error": "In our test of r²SCAN near 300 K on 44 crystals that are bonded in three dimensions, it lay typically 13% above single crystals' measured values and 50% above polycrystals', and one in ten was off by a factor of 2."}, "notes": ["The crystal is taken as perfectly ordered, and any mixing of its elements on one kind of site, as in a solid solution, would usually lower the conductivity, and greatly if their masses differ widely.", "The conductivity is a mean over directions, for the perfect lattice as it is at 0 K, whether or not that survives to this temperature.", "The force constants were fitted to the forces in 70 randomly displaced supercells, with Born charges found by perturbation theory with r²SCAN.", "The strongest bonds set the cubic forces' share, which says little of a loosely held atom.", "The carriers' medians are weighted by the heat that each mode carries, and that of the free path needn't be the product of the other two. These medians follow whichever modes still carry the heat, so more scattering can raise them.", "Branches are counted from the lowest at each wavevector.", "The phonons' mesh has 250 wavevectors, and a listed mode's share of the heat is that of all its equivalent wavevectors together. The modes nearest Γ also stand for the longer waves that the mesh misses, so their shares, and those of the lowest frequencies, depend on the mesh.", "Tunnelling between branches is in the conductivity, and is left out of the shares of the heat and of the medians.", "Wavevectors q are in the reciprocal axes of the conventional cell. After ≡ comes the shortest equivalent one.", "The values leave out spin–orbit coupling.", "The remaining notes are on the crystal's structure and ground state.", "In a wide-gap oxide of Ti, V, Nb, Ta, Mo or W, the gap in r²SCAN is typically 0 to 15% below the measured edge of absorption, by our tests."], "caution": "The crystal's structure or ground state is in some doubt; see the notes after the results.", "values": {"conductivity_W_per_m_K": 2.6, "conductivity_by_axis_W_per_m_K": {"a": 2.3, "b": 2.1, "c": 3.2}, "principal_conductivities_W_per_m_K": [2.1, 2.2, 3.5], "isotopically_pure_conductivity_W_per_m_K": 2.6, "conductivity_in_100_nm_grains_W_per_m_K": 2.1, "conductivity_by_axis_within_one_100_nm_grain_W_per_m_K": {"a": 2.0, "b": 1.6, "c": 2.8}, "frequency_below_which_heat_is_carried_in_100_nm_grains_cm-1": {"50%": 65, "90%": 344}, "percent_of_heat_by_the_lowest_three_branches_in_100_nm_grains": 58, "lattice_thermal_diffusivity_mm2_per_s": 1.1, "isochoric_heat_capacity_MJ_per_m3_K": 2.38, "heat_carriers": {"median_free_path_nm": 14, "median_speed_km_per_s": 2.4, "median_lifetime_ps": 6.1, "percent_of_heat_capacity_that_carries_half_the_heat": 1.1}, "frequency_below_which_heat_is_carried_cm-1": {"50%": 55, "90%": 306}, "percent_of_heat_by_frequency_cm-1": {"0 to 50": 40, "50 to 100": 32, "100 to 150": 7, "150 to 200": 4, "200 to 250": 3, "250 to 300": 4, "300 to 350": 2, "350 to 400": 2, "400 to 450": 1, "over 450": 5}, "percent_of_heat_by_branch": {"1": 17, "2": 27, "3": 21, "4": 4, "5": 3, "6": 1, "7 to 72": 28}, "modes_that_carry_the_most_heat": [{"branch": 3, "at": "q = (0, 1/5, 0)", "equivalent_wavevectors": 2, "frequency_cm-1": 34, "speed_km_per_s": 5.0, "lifetime_ps": 27, "percent_of_heat": 4.4}, {"branch": 2, "at": "q = (1/5, 1/5, 0)", "equivalent_wavevectors": 4, "frequency_cm-1": 29, "speed_km_per_s": 2.6, "lifetime_ps": 40, "percent_of_heat": 4.1}, {"branch": 3, "at": "q = (1/5, 0, 0)", "equivalent_wavevectors": 2, "frequency_cm-1": 42, "speed_km_per_s": 5.0, "lifetime_ps": 12, "percent_of_heat": 2.7}, {"branch": 2, "at": "q = (0, 1/5, 0)", "equivalent_wavevectors": 2, "frequency_cm-1": 19, "speed_km_per_s": 2.8, "lifetime_ps": 40, "percent_of_heat": 2.0}, {"branch": 3, "at": "q = (1/5, 1/5, −1/5)", "equivalent_wavevectors": 4, "frequency_cm-1": 53, "speed_km_per_s": 4.1, "lifetime_ps": 7.4, "percent_of_heat": 1.9}, {"branch": 3, "at": "q = (1/5, 1/5, 0)", "equivalent_wavevectors": 4, "frequency_cm-1": 51, "speed_km_per_s": 4.6, "lifetime_ps": 6.1, "percent_of_heat": 1.9}, {"branch": 1, "at": "q = (1/5, 1/5, 0)", "equivalent_wavevectors": 4, "frequency_cm-1": 27, "speed_km_per_s": 2.7, "lifetime_ps": 17, "percent_of_heat": 1.9}, {"branch": 3, "at": "q = (1/5, 0, −1/5)", "equivalent_wavevectors": 2, "frequency_cm-1": 42, "speed_km_per_s": 4.7, "lifetime_ps": 7.8, "percent_of_heat": 1.7}], "heat_capacity_weighted_anharmonic_linewidth_percent_of_frequency": 2.0, "cubic_forces_at_classical_thermal_displacements_percent_of_harmonic": 14, "four_phonon_percent_of_heat_carrying_phonons_scattering": 9, "tunnelling_percent_of_conductivity": 14}, "measured": ["Measured: thermal conductivity 3.3 W/(m K) (295 K)."], "structure": {"cell": {"a": 10.662, "b": 10.365, "c": 7.551, "beta": 130.82}, "sites": [["K", "4e", 0, 0.2009, 0.25], ["Y", "4e", 0, 0.7722, 0.25], ["W", "8f", 0.1966, 0.5007, 0.736], ["O", "8f", 0.0236, 0.3919, 0.9707], ["O", "8f", 0.126, 0.0812, 0.6881], ["O", "8f", 0.1912, 0.4245, 0.4435], ["O", "8f", 0.2253, 0.1573, 0.126]], "relaxed_in": "r²SCAN", "starting_structure": "a calculated one from the Materials Project"}, "ground_state": {"method": "r²SCAN", "program": "dft", "energy_above_hull_meV_per_atom": 0, "magnetic_order": "none"}, "notes_on_the_results": {"notes": ["The direction of the lowest principal value lies along b.", "The conductivity would be 10% higher without four-phonon scattering, and unchanged in the relaxation-time approximation.", "Our own correction for the longest sound waves, which phono3py's mesh samples poorly, gives 12% of the conductivity.", "The grains' walls are taken to scatter every phonon. The conductivity in grains includes 0.36 W/(m K) of tunnelling, which was calculated again with the walls' scattering added to the modes' widths. The values by axis within one grain include tunnelling.", "Tunnelling isn't calculated again for the mean values without four-phonon scattering and with one isotope of each element, but is held at 0.36 W/(m K).", "By the fitted force constants, the lowest optical mode at Γ is 80 cm⁻¹, with 59% of its kinetic energy on W, 20% on Y and 12% on K; and the lowest mode of the waves that double the cell, at the zone-boundary point q = (1, 0, 0) ≡ (0, 1, 0), is 38 cm⁻¹, with 64% of its kinetic energy on W, 21% on O and 15% on Y. Under 40 cm⁻¹ the fit can be off by tens of cm⁻¹, and can hide a weak instability. A mode can be low because its atoms are heavy, so these shares needn't show which atom is held most loosely.", "A separate calculation of its harmonic spectrum, by frozen waves, found no imaginary mode at its own wavevectors.", "The remaining notes are on the crystal's structure and ground state.", "Learned potentials relaxed some other structures of this formula and put them higher, and DFT didn't calculate them, so one may still be lower."]}, "run_times": {"this_property": ["Drawing of randomly displaced supercells: 3 s on 4 vCPUs (AMD EPYC).", "r²SCAN single point, 74 runs: from 7 s (72 atoms, 4 k-points) to 27 s (120 atoms, 6 k-points) on 16 vCPUs, summing to 17 min.", "r²SCAN DFPT permittivity and Born charges with their ground state (24 atoms, 3×3×3 k-mesh, further k-points of its own for the field's response): 12 s on 16 vCPUs (AMD EPYC).", "phono3py and FourPhonon, phonon Boltzmann transport with three-phonon scattering and randomly sampled four-phonon processes, after a fit of force constants to given forces (24 atoms, 250 three-phonon q-points): 6.7 min on 16 vCPUs (AMD EPYC).", "Together these used 6.3 vCPU-hours."]}}